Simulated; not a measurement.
{"material": "ZnO with Mg on 58.3% of the cation sites, stress-free", "wanted": "its permittivity, stiffness and piezoelectric constants", "series": ["ZnO with n Mg on cation sites, in a cell of 48 formula units, stress-free: the number n changes"], "method": "Plane-wave PAW DFT in our DFT code, at 0 K, in a neutral periodic cell of 48 formula units, Mg28Zn20O48, with a smooth cutoff centred at 570 eV (510 in HSE06). Structures were searched with the learned potential PET-MAD, and relaxed on the forces of r²SCAN+rVV10. The cations are in one fixed quasi-random arrangement. The cell's a and c are relaxed, and it keeps its hexagonal shape. Values in r²SCAN, PBEsol, LDA and HSE06 are each relaxed again in that functional, on its own lattice. Gaps are between the last filled and the first empty level on four k-points that include Γ, after a search for lower electronic states. Optical permittivities and Born charges are by perturbation theory, on k-points that our DFT code refines. The ions' harmonic response, the stiffness and the Berry phases are by finite differences on a shifted 2×2×2 k-mesh, and in HSE06 on those four points.", "definitions": "Permittivities are relative and at fixed strain, stiffnesses are at fixed field, and piezoelectric constants are the proper ones. All are those of one domain, with no part from moving walls, hopping defects or a change of phase. Axis 3 is c, from a cation to the anion that it bonds along c, and the tensors are averaged about it. d33f = e33/C33 and e31f = e31 − e33·C13/C33 are a clamped film's, kt² = e33²/(e33² + ε₀·ε33·C33), and the sound speed is the longitudinal one at open circuit. The effective polar frequency is that at which one vibration with all the Born charges' strength would give the ions' part of the permittivity. The shifts are means along axis 3, for a field or a strain along it, and linearity is tested only there. Coordinations are Hoppe's effective ones.", "known_errors": ["Mean errors of r²SCAN+rVV10 against measurements at room temperature, with marks that were set beforehand: undoped wurtzites' stiffness, 5% on 15 values (mark 10%); undoped wurtzites' piezoelectric constants, 17% on 6 values (mark 20%); undoped wurtzites' static permittivity, 8% on 5 values (mark 15%); d33 in wurtzite alloys other than AlScN, 57% on 4 values (mark 30%), which misses; their gain in d33, 37% on 6 changes with doping (mark 50%); wurtzites' optical permittivity, 12% on 11 values (mark 10%) and 37% on 5 changes with doping (mark 50%), which misses.", "For ZnO and its alloys alone, the sizes were off by these amounts: static permittivity +12 to +18% (2 values); constants e +9 to +43% (3 values); constants d +71 to +122% (2 values); stiffness −19 to +14% (5 values); optical permittivity +13 to +20% (7 values).", "Most alloys' measured values are films' or resonators', and laboratories differ by up to about half, so that error may not all be the method's. Strained films, GaN's piezoelectric constants and hosts other than AlN, GaN and ZnO weren't checked against measurements.", "Against denser k-meshes, in three alloys, the semilocal permittivities, stiffnesses and e33 moved by 0.2% at most, and the shears' e by under 2%.", "In 8 polar cells VASP, along our DFT code's patterns of shifts, differed on average by 12.6% in the ions' part of ε33, 1.2% in e33 and 0.3% in C33.", "In 12 nitride alloys, the standard deviation between two or three quasi-random arrangements was 0 to 8% in e33, 1 to 12% in d33f and 0 to 5% in ε33."], "phases": {"wurtzite": {"static_permittivity_33": {"r²SCAN+rVV10": 7.54, "r²SCAN": 7.6, "PBEsol": 8.17, "LDA": 7.75, "HSE06": 7.47}, "static_permittivity_11": {"r²SCAN+rVV10": 6.42, "r²SCAN": 6.49, "PBEsol": 6.98, "LDA": 6.65, "HSE06": 6.35}, "optical_permittivity_33": {"r²SCAN+rVV10": 3.36, "r²SCAN": 3.34, "PBEsol": 3.7, "LDA": 3.63, "HSE06": 3.14}, "optical_permittivity_11": {"r²SCAN+rVV10": 3.29, "r²SCAN": 3.27, "PBEsol": 3.61, "LDA": 3.54, "HSE06": 3.09}, "e33_C_per_m2": {"r²SCAN+rVV10": 1.6, "r²SCAN": 1.53, "PBEsol": 1.54, "LDA": 1.63, "HSE06": 1.47}, "e31_C_per_m2": {"r²SCAN+rVV10": -0.67, "r²SCAN": -0.64, "PBEsol": -0.65, "LDA": -0.69, "HSE06": -0.61}, "e15_C_per_m2": {"r²SCAN+rVV10": -0.45, "r²SCAN": -0.44, "PBEsol": -0.44, "LDA": -0.47, "HSE06": -0.42}, "d33_pm_per_V": {"r²SCAN+rVV10": 19.4, "r²SCAN": 17.5, "PBEsol": 19.3, "LDA": 20.0, "HSE06": 15.6}, "d31_pm_per_V": {"r²SCAN+rVV10": -8.4, "r²SCAN": -7.6, "PBEsol": -8.4, "LDA": -8.7, "HSE06": -6.7}, "d15_pm_per_V": {"r²SCAN+rVV10": -9.2, "r²SCAN": -8.8, "PBEsol": -9.7, "LDA": -9.9, "HSE06": -8.0}, "d33f_pm_per_V": {"r²SCAN+rVV10": 9.23, "r²SCAN": 8.73, "PBEsol": 9.31, "LDA": 9.2, "HSE06": 8.26}, "e31f_C_per_m2": {"r²SCAN+rVV10": -1.64, "r²SCAN": -1.53, "PBEsol": -1.57, "LDA": -1.7, "HSE06": -1.41}, "thickness_coupling_kt2_percent": {"r²SCAN+rVV10": 18.1, "r²SCAN": 16.6, "PBEsol": 16.6, "LDA": 17.9, "HSE06": 15.5}, "C33_GPa": {"r²SCAN+rVV10": 173, "r²SCAN": 175, "PBEsol": 166, "LDA": 177, "HSE06": 178}, "C11_GPa": {"r²SCAN+rVV10": 206, "r²SCAN": 205, "PBEsol": 194, "LDA": 209, "HSE06": 207}, "C12_GPa": {"r²SCAN+rVV10": 117, "r²SCAN": 113, "PBEsol": 109, "LDA": 121, "HSE06": 110}, "C13_GPa": {"r²SCAN+rVV10": 105, "r²SCAN": 101, "PBEsol": 98, "LDA": 110, "HSE06": 97}, "C44_GPa": {"r²SCAN+rVV10": 49, "r²SCAN": 49, "PBEsol": 45, "LDA": 47, "HSE06": 52}, "sound_speed_along_c_km_per_s": {"r²SCAN+rVV10": 7.21, "r²SCAN": 7.22, "PBEsol": 7.03, "LDA": 7.18, "HSE06": 7.24}, "gap_eV": {"r²SCAN+rVV10": 2.68, "r²SCAN": 2.71, "PBEsol": 2.08, "LDA": 2.21, "HSE06": 3.88}, "lattice_constants_A": {"r²SCAN+rVV10": [3.252, 5.118], "r²SCAN": [3.258, 5.137], "PBEsol": [3.26, 5.14], "LDA": [3.222, 5.076], "HSE06": [3.263, 5.144]}, "what_explains_them_in_r²SCAN+rVV10": {"c_over_a": 1.574, "mean_u": 0.3867, "least_and_most_buckling_of_a_column_A": [0.57, 0.58], "volume_per_cation_site_A3": 23.43, "density_g_per_cm3": 4.069, "by_element": {"Mg": {"coordination": 4.0, "bond_A": 1.964, "bader_charge_e": 1.73, "born_charge_11_33_e": [1.86, 1.94], "shift_against_O_pm_per_MV_per_cm": 0.26, "shift_against_O_pm_per_percent_of_strain": 1.51}, "Zn": {"coordination": 4.0, "bond_A": 1.975, "bader_charge_e": 1.27, "born_charge_11_33_e": [1.96, 2.0], "shift_against_O_pm_per_MV_per_cm": 0.29, "shift_against_O_pm_per_percent_of_strain": 1.32}, "O": {"coordination": 4.0, "bond_A": 1.968, "bader_charge_e": -1.54, "born_charge_11_33_e": [-1.9, -1.97]}}, "effective_polar_frequency_11_33_per_cm": [474, 425], "ions'_part_of_the_permittivity_33": {"linear": 4.19, "between fields of ±1 MV/cm": 4.19}, "with_the_ions_clamped": {"e33_C_per_m2": -0.34, "C33_GPa": 277}, "ions'_part_of_e33_C_per_m2": {"linear": 1.94, "between strains of ±0.5%": 1.94}}}}, "changes": {"from": "ZnO, stress-free", "the wurtzite phase's static permittivity along c": {"r²SCAN+rVV10": -1.98, "r²SCAN": -2.05, "PBEsol": -2.69, "LDA": -2.36, "HSE06": -1.57, "methods_agree_on_the_sign": "yes"}, "the wurtzite phase's e33, in C/m²": {"r²SCAN+rVV10": 0.27, "r²SCAN": 0.27, "PBEsol": 0.29, "LDA": 0.31, "HSE06": 0.31, "methods_agree_on_the_sign": "yes"}, "the wurtzite phase's d33 with its plane clamped, in pm/V": {"r²SCAN+rVV10": 3.28, "r²SCAN": 3.02, "PBEsol": 3.56, "LDA": 3.69, "HSE06": 2.96, "methods_agree_on_the_sign": "yes"}, "the wurtzite phase's thickness coupling kt², in %": {"r²SCAN+rVV10": 9.5, "r²SCAN": 8.8, "PBEsol": 9.7, "LDA": 10.4, "HSE06": 8.4, "methods_agree_on_the_sign": "yes"}, "the wurtzite phase's C33, in GPa": {"r²SCAN+rVV10": -50, "r²SCAN": -46, "PBEsol": -51, "LDA": -62, "HSE06": -41, "methods_agree_on_the_sign": "yes"}}, "r²SCAN+rVV10_structure_of_the_wurtzite_phase": {"cell_A": [[9.756, 0.0, 0.0], [0.0, 11.265, 0.0], [0.0, 0.0, 10.235]], "fractional_positions": {"Mg": "0.9987 0.9990 0.9981; 0.9993 0.1659 0.2478; 0.1668 0.4162 0.2484; 0.9997 0.4999 0.9988; 0.1665 0.7496 0.0003; 0.1647 0.9162 0.2508; 0.9992 0.4977 0.5003; 0.1650 0.7499 0.4999; 0.1666 0.9166 0.7508; 0.3327 0.0002 0.0008; 0.5009 0.2520 0.9992; 0.3341 0.1680 0.2502; 0.3337 0.0010 0.5003; 0.3334 0.1665 0.7503; 0.5019 0.4175 0.7489; 0.3356 0.5004 0.0007; 0.4988 0.7503 0.9991; 0.3339 0.6667 0.2522; 0.3321 0.4990 0.5001; 0.5019 0.7504 0.5007; 0.3321 0.6659 0.7508; 0.6678 0.9983 0.9980; 0.6666 0.1664 0.2490; 0.8330 0.4158 0.2477; 0.8349 0.7502 0.9974; 0.6674 0.6688 0.2489; 0.6691 0.4996 0.4980; 0.8324 0.9172 0.7475", "Zn": "0.1681 0.2499 0.0008; 0.0015 0.0012 0.5019; 0.1662 0.2517 0.4995; 0.9998 0.1684 0.7503; 0.1680 0.4164 0.7522; 0.9998 0.6662 0.2496; 0.0010 0.6663 0.7506; 0.4995 0.4155 0.2514; 0.5007 0.2500 0.5019; 0.5000 0.9169 0.2494; 0.4982 0.9168 0.7512; 0.8327 0.2497 0.0003; 0.6652 0.0006 0.5002; 0.8334 0.2504 0.4994; 0.6665 0.1671 0.7510; 0.8323 0.4176 0.7518; 0.6643 0.4998 0.0017; 0.8340 0.9166 0.2506; 0.8328 0.7478 0.4996; 0.6671 0.6658 0.7517", "O": "0.0002 0.9999 0.1908; 0.1666 0.2494 0.1948; 0.0001 0.1667 0.4409; 0.1662 0.4179 0.4409; 0.0001 0.0003 0.6958; 0.1674 0.2501 0.6933; 0.0004 0.1665 0.9446; 0.1679 0.4177 0.9463; 0.9998 0.4987 0.1915; 0.1680 0.7500 0.1938; 0.0002 0.6646 0.4440; 0.1677 0.9165 0.4437; 0.0005 0.4990 0.6933; 0.1674 0.7507 0.6929; 0.0008 0.6661 0.9441; 0.1666 0.9163 0.9439; 0.3313 0.0010 0.1941; 0.5004 0.2494 0.1915; 0.3337 0.1669 0.4432; 0.5004 0.4174 0.4462; 0.3316 0.0006 0.6930; 0.4994 0.2507 0.6959; 0.3352 0.1665 0.9431; 0.4996 0.4170 0.9409; 0.3332 0.5006 0.1937; 0.4995 0.7494 0.1924; 0.3336 0.6669 0.4454; 0.4990 0.9165 0.4438; 0.3346 0.5000 0.6931; 0.4992 0.7492 0.6939; 0.3329 0.6664 0.9436; 0.4992 0.9169 0.9450; 0.6670 0.0001 0.1911; 0.8330 0.2494 0.1941; 0.6665 0.1667 0.4414; 0.8339 0.4166 0.4402; 0.6657 0.0002 0.6943; 0.8328 0.2508 0.6931; 0.6659 0.1657 0.9452; 0.8325 0.4171 0.9452; 0.6665 0.5010 0.1960; 0.8337 0.7503 0.1903; 0.6659 0.6661 0.4411; 0.8337 0.9165 0.4454; 0.6671 0.5003 0.6903; 0.8335 0.7500 0.6942; 0.6666 0.6674 0.9459; 0.8333 0.9160 0.9397"}}, "run_times": ["one phase's search with PET-MAD, and its r²SCAN+rVV10 relaxations in our DFT code (96 atoms): 107 s on 4 vCPUs (AMD EPYC).", "one phase's search with PET-MAD, and its r²SCAN+rVV10 relaxations in our DFT code (96 atoms): 122 s on 8 vCPUs (AMD EPYC).", "r²SCAN+rVV10 relaxations and responses to fields and strains, for 1 phase, in our DFT code (96 atoms): 3,029 s on 8 vCPUs (AMD EPYC).", "the phases relaxed again in r²SCAN, in our DFT code, with steps from PET-MAD (96 atoms): 56 s on 4 vCPUs (AMD EPYC).", "r²SCAN relaxations and responses to fields and strains, for 1 phase, in our DFT code (96 atoms): 73 s on one H200.", "the phases relaxed again in PBEsol, in our DFT code, with steps from PET-MAD (96 atoms): 48 s on 4 vCPUs (AMD EPYC).", "PBEsol relaxations and responses to fields and strains, for 1 phase, in our DFT code (96 atoms): 68 s on one H100.", "the phases relaxed again in LDA, in our DFT code, with steps from PET-MAD (96 atoms): 56 s on 4 vCPUs (AMD EPYC).", "LDA relaxations and responses to fields and strains, for 1 phase, in our DFT code (96 atoms): 52 s on one H200.", "HSE06 relaxations and responses to fields and strains, for 1 phase, in our DFT code (96 atoms): 196 s on one H200."]}